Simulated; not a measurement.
{"material": "amorphous SiO₂/largely crystalline HfO₂ with an oxide layer of 75% Sc and 25% Bi", "family": "dipole layers between amorphous silica and largely crystalline hafnia", "design": {"dopant": "Bi", "codopant": "Sc", "share": 75}, "added_cations_1e14_per_cm2": {"Bi": 1.81, "Sc": 5.44}, "method": "Learned potentials made this structure. NEP89 quenched the two films, and PET-MAD relaxed them, and then, with every mass set to 25 u, melted the middle of the stack at 5000 K, held it at 3200 K for 4.5 ps, cooled it to 1400 K in 9 ps and then to 100 K, and relaxed it. r²SCAN at 500 eV (PAW, Γ point, dipole correction) then relaxed it for up to 12 steps, towards 0.12 eV/Å. Atoms tagged 0 stayed where the potentials put them, and those tagged 2 moved as one body. The undoped stacks' and crystalline oxides' values were calculated beforehand in the DFT code, with the same PAW files. A threshold shift is the vacuum step of a blank, which is the same stack with a layer of HfO₂, less this stack's.", "check_against_measurements": "This method missed its check: for six elements, differences between mean shifts were 0.32 V off, where 0.25 was allowed and predicting no change gives 0.44. That supports a large change's direction, and not its size. The other quantities are unchecked. No measured shift was compared for Bi. Measured with Sc alone, in other stacks: −0.05 V for a whole film of its oxide, with fixed charge taken out (Adachi et al., ECS Transactions 11(4), 157, 2007).", "limits": "There is no silicon channel, gate metal or fixed charge, and the layer was put at the interface by hand. The potentials have no explicit long-range electrostatics. PET-MAD's energies favour large dipoles more than r²SCAN's do, so it probably exaggerates differences between layers. The slab's free faces can set its gap. The melt's height is fixed by an assumed volume for each oxide, which the added thickness mostly repeats.", "note": "This is one small glass. Its step scatters from glass to glass by 0.6 to 1.2 V, depending on the layer, so only the mean of many is a prediction. A state's shares are as the DFT code divides it among the atoms, and another division would give other shares.", "zero_of_the_shifts": "The blank only adds HfO₂ to HfO₂, which should shift nothing, yet its vacuum step lies 0.26 ± 0.05 V from that of the stack with no layer, for an unknown cause. So the zero of these shifts is unsure by about that much, and those from the blank were mostly more negative than the measured ones.", "threshold_shift_of_all_cells_V": {"mean": -0.292, "standard_error": 0.066, "cells": 126, "mean_from_the_stack_with_no_layer": -0.022}, "r2SCAN": {"vacuum_step_hafnia_less_silica_eV": -1.325, "slab_gap_eV": 4.229, "highest_filled_state_shares": {"O": 0.78, "Si": 0.02, "Hf": 0.01, "Bi": 0.17, "Sc": 0.02}, "lowest_empty_state_shares": {"O": 0.41, "Si": 0.0, "Hf": 0.56, "Bi": 0.01, "Sc": 0.02}, "threshold_shift_V": 0.18, "largest_force_left_eV_per_angstrom": 0.119, "dopants": {"Bi": {"effective_coordination_number": 3.51, "oxygen_bond_angstrom": 2.169, "share_of_its_oxygens_on_Si": 0.5, "share_of_its_oxygens_on_Hf": 0.38}, "Sc": {"effective_coordination_number": 4.87, "oxygen_bond_angstrom": 2.081, "share_of_its_oxygens_on_Si": 0.35, "share_of_its_oxygens_on_Hf": 0.52}}, "Si_O_Si_bridges": 43, "oxygens_on_one_Si": 10, "O_O_bonds": 0}, "structure_from_the_learned_potentials": {"cell_angstrom": [10.5, 10.5, 29.0], "elements": "O O O O O O O O O Si O O Si Si O Si Si Si O O O O O O O Si O O O O O Si O O O O O O O O O O Si Si Si O Si O O O Si O O O Si Si O O Si Si Si O Si O Si Si O O Si O Si Si O Hf O O Hf Hf Hf O O Hf Hf O O O O Hf O O O O Hf Hf Hf Hf Hf O O O O Hf Hf O O O Hf O Hf O O O Hf Hf O O Hf O O Hf O Hf O O O Hf Hf O O O O O O Hf O O O O O O O O O O Bi O O Sc O O O O O Bi Sc O Sc Sc O O O Sc O Sc", "tags": "01101110110101000101001000100111001000011100110111111101000100000100111121112212122111121122111111222112222212221121222222121221111122122212111111111111111111111111", "positions_angstrom": [[2.528, 2.356, 7.838], [2.659, 8.193, 10.961], [0.603, 4.542, 11.671], [9.384, 2.866, 5.565], [3.052, 0.22, 11.516], [4.985, 1.45, 12.737], [0.204, 2.183, 12.776], [5.701, 1.542, 8.223], [4.26, 2.102, 10.291], [1.657, 8.42, 9.72], [9.777, 0.232, 5.835], [0.094, 8.298, 10.241], [1.121, 2.605, 8.612], [1.115, 2.965, 11.702], [4.651, 5.591, 5.295], [5.046, 5.304, 8.45], [5.757, 1.38, 6.61], [10.293, 9.862, 9.641], [10.267, 6.33, 7.651], [8.68, 3.818, 11.952], [6.161, 8.542, 7.953], [0.676, 4.146, 8.455], [7.006, 7.185, 13.307], [8.3, 8.687, 6.283], [2.06, 7.514, 8.436], [2.782, 2.344, 6.219], [3.971, 9.041, 13.14], [6.246, 7.569, 5.51], [6.214, 5.723, 7.418], [9.669, 0.336, 10.714], [1.425, 9.991, 9.264], [9.565, 5.061, 11.41], [2.756, 3.814, 5.531], [6.211, 10.37, 6.136], [6.86, 2.369, 10.602], [10.495, 1.789, 7.77], [9.468, 9.701, 8.289], [2.093, 6.323, 6.126], [4.251, 1.66, 5.997], [5.022, 9.078, 10.494], [1.147, 2.336, 10.203], [7.197, 7.712, 10.526], [6.706, 8.83, 6.456], [8.045, 3.649, 6.152], [3.758, 9.246, 11.532], [3.731, 8.629, 15.725], [3.29, 5.213, 6.114], [8.51, 9.016, 12.592], [2.665, 2.794, 12.24], [4.986, 6.642, 9.406], [3.186, 9.538, 14.511], [5.565, 4.047, 9.258], [7.472, 1.993, 13.174], [9.124, 6.459, 12.064], [1.117, 7.121, 7.165], [7.199, 3.134, 11.993], [1.428, 1.684, 5.57], [7.371, 4.934, 5.323], [9.78, 4.975, 8.417], [3.75, 1.671, 11.74], [6.162, 5.963, 5.812], [6.855, 2.518, 6.175], [9.676, 9.382, 6.719], [8.59, 4.231, 7.591], [10.389, 1.69, 6.139], [5.883, 8.012, 9.542], [3.717, 4.89, 7.644], [0.492, 8.458, 6.473], [7.943, 7.604, 12.002], [9.214, 5.261, 9.863], [5.625, 2.473, 9.546], [6.122, 1.315, 13.916], [3.508, 9.035, 23.705], [0.75, 7.866, 15.786], [3.14, 0.61, 15.004], [6.588, 8.41, 16.382], [1.759, 2.635, 23.274], [1.76, 7.884, 23.272], [10.294, 3.839, 17.688], [7.011, 6.594, 23.641], [3.412, 2.821, 19.585], [3.508, 5.22, 22.174], [5.259, 7.883, 23.273], [8.206, 4.26, 14.839], [5.286, 3.013, 17.968], [0.71, 9.689, 16.928], [7.005, 5.614, 19.99], [0.012, 10.47, 22.174], [0.12, 7.855, 20.029], [8.436, 2.764, 17.828], [0.007, 3.785, 23.698], [5.258, 9.35, 21.885], [1.935, 1.488, 19.49], [5.174, 1.571, 19.552], [5.112, 6.597, 19.612], [10.157, 9.182, 18.566], [7.008, 4.079, 18.392], [5.51, 5.55, 17.912], [0.01, 6.596, 23.641], [3.51, 1.345, 23.647], [1.76, 4.099, 21.883], [6.845, 9.621, 18.081], [4.849, 7.366, 16.694], [8.761, 9.354, 21.881], [1.761, 1.372, 21.693], [8.762, 6.625, 21.687], [8.759, 2.633, 23.267], [0.01, 9.037, 23.699], [8.717, 1.535, 19.472], [7.006, 3.784, 23.694], [5.256, 1.371, 21.687], [7.01, 1.344, 23.638], [8.954, 6.539, 19.602], [1.596, 6.461, 19.327], [5.259, 6.622, 21.689], [5.376, 0.495, 17.786], [5.257, 2.634, 23.268], [8.758, 4.102, 21.88], [8.765, 1.374, 21.685], [0.008, 5.219, 22.172], [1.762, 6.621, 21.689], [7.009, 10.467, 22.172], [0.054, 0.15, 19.944], [3.509, 3.786, 23.7], [0.144, 2.815, 15.99], [7.008, 5.219, 22.172], [3.509, 10.468, 22.178], [6.993, 2.766, 19.904], [5.018, 5.958, 15.213], [3.469, 5.486, 20.076], [2.236, 1.406, 17.515], [3.519, 0.283, 20.037], [1.762, 9.348, 21.881], [8.76, 7.886, 23.269], [8.333, 8.207, 18.71], [3.509, 6.594, 23.644], [0.009, 1.344, 23.644], [5.257, 4.1, 21.878], [8.764, 5.244, 18.015], [7.01, 9.035, 23.698], [6.931, 0.179, 19.966], [0.07, 2.56, 19.211], [0.012, 5.308, 20.055], [9.766, 0.641, 14.633], [10.362, 10.269, 12.729], [5.487, 8.277, 18.734], [5.649, 2.243, 15.131], [4.266, 1.774, 16.431], [3.37, 3.679, 16.214], [1.58, 9.232, 14.413], [0.485, 7.28, 17.735], [3.382, 6.918, 18.129], [9.444, 8.012, 15.185], [3.192, 4.913, 14.55], [3.581, 4.326, 18.138], [6.175, 4.239, 12.551], [1.094, 0.84, 15.882], [7.68, 8.763, 14.591], [8.684, 0.11, 18.017], [6.51, 10.342, 14.346], [1.814, 6.257, 15.247], [9.331, 2.67, 14.364], [1.573, 4.761, 18.119], [6.744, 5.282, 14.141]]}, "structure_after_r2SCAN": {"cell_angstrom": [10.5, 10.5, 29.0], "elements": "O O O O O O O O O Si O O Si Si O Si Si Si O O O O O O O Si O O O O O Si O O O O O O O O O O Si Si Si O Si O O O Si O O O Si Si O O Si Si Si O Si O Si Si O O Si O Si Si O Hf O O Hf Hf Hf O O Hf Hf O O O O Hf O O O O Hf Hf Hf Hf Hf O O O O Hf Hf O O O Hf O Hf O O O Hf Hf O O Hf O O Hf O Hf O O O Hf Hf O O O O O O Hf O O O O O O O O O O Bi O O Sc O O O O O Bi Sc O Sc Sc O O O Sc O Sc", "tags": "01101110110101000101001000100111001000011100110111111101000100000100111121112212122111121122111111222112222212221121222222121221111122122212111111111111111111111111", "positions_angstrom": [[2.528, 2.356, 7.838], [2.671, 8.091, 10.91], [0.618, 4.401, 11.698], [9.384, 2.866, 5.565], [3.078, 0.073, 11.475], [4.996, 1.27, 12.684], [0.2, 2.032, 12.782], [5.701, 1.542, 8.223], [4.256, 2.056, 10.289], [1.64, 8.393, 9.721], [9.777, 0.232, 5.835], [0.074, 8.263, 10.234], [1.121, 2.605, 8.612], [1.102, 2.814, 11.712], [4.651, 5.591, 5.295], [5.046, 5.304, 8.45], [5.757, 1.38, 6.61], [10.274, 9.836, 9.646], [10.267, 6.33, 7.651], [8.679, 3.682, 11.924], [6.161, 8.542, 7.953], [0.676, 4.146, 8.455], [6.964, 6.96, 13.163], [8.3, 8.687, 6.283], [2.06, 7.514, 8.436], [2.782, 2.344, 6.219], [3.994, 8.799, 13.076], [6.246, 7.569, 5.51], [6.214, 5.723, 7.418], [9.603, 0.278, 10.715], [1.408, 9.969, 9.29], [9.588, 4.919, 11.416], [2.756, 3.814, 5.531], [6.211, 10.37, 6.136], [6.878, 2.269, 10.539], [10.495, 1.789, 7.77], [9.468, 9.701, 8.289], [2.093, 6.323, 6.126], [4.251, 1.66, 5.997], [5.079, 9.005, 10.493], [1.13, 2.263, 10.185], [7.247, 7.58, 10.434], [6.706, 8.83, 6.456], [8.045, 3.649, 6.152], [3.791, 9.107, 11.493], [3.487, 8.226, 15.624], [3.29, 5.213, 6.114], [8.484, 8.83, 12.535], [2.653, 2.608, 12.238], [4.968, 6.628, 9.399], [3.048, 9.155, 14.375], [5.546, 4.037, 9.267], [7.485, 1.779, 13.088], [9.168, 6.326, 12.06], [1.117, 7.121, 7.165], [7.215, 2.968, 11.956], [1.428, 1.684, 5.57], [7.371, 4.934, 5.323], [9.78, 4.975, 8.417], [3.759, 1.523, 11.706], [6.162, 5.963, 5.812], [6.855, 2.518, 6.175], [9.676, 9.382, 6.719], [8.59, 4.231, 7.591], [10.389, 1.69, 6.139], [5.914, 7.961, 9.515], [3.717, 4.89, 7.644], [0.492, 8.458, 6.473], [7.949, 7.424, 11.92], [9.231, 5.177, 9.878], [5.613, 2.458, 9.542], [6.148, 1.092, 13.835], [3.261, 8.419, 23.472], [0.681, 7.473, 15.568], [2.965, 0.221, 14.852], [6.37, 7.972, 16.123], [1.512, 2.018, 23.042], [1.512, 7.268, 23.039], [10.064, 3.413, 17.659], [6.764, 5.978, 23.408], [3.192, 2.226, 19.54], [3.261, 4.604, 21.941], [5.012, 7.267, 23.04], [8.167, 4.016, 14.762], [5.023, 2.437, 17.834], [0.614, 9.304, 16.742], [6.74, 5.034, 19.77], [-0.234, 9.854, 21.941], [-0.142, 7.29, 19.789], [8.234, 2.269, 17.675], [-0.24, 3.169, 23.465], [5.011, 8.734, 21.652], [1.729, 0.9, 19.308], [4.941, 0.966, 19.348], [4.827, 6.058, 19.397], [9.97, 8.64, 18.3], [6.742, 3.536, 18.205], [5.162, 4.982, 17.723], [-0.237, 5.98, 23.408], [3.263, 0.729, 23.414], [1.513, 3.483, 21.65], [6.678, 9.1, 17.861], [4.642, 6.958, 16.556], [8.514, 8.738, 21.648], [1.514, 0.756, 21.46], [8.515, 6.009, 21.454], [8.512, 2.017, 23.034], [-0.237, 8.421, 23.466], [8.508, 0.986, 19.256], [6.759, 3.167, 23.461], [5.009, 0.755, 21.454], [6.763, 0.728, 23.405], [8.687, 6.019, 19.388], [1.401, 5.974, 19.104], [5.012, 6.006, 21.456], [5.19, -0.051, 17.555], [5.01, 2.017, 23.035], [8.511, 3.486, 21.647], [8.518, 0.758, 21.452], [-0.238, 4.603, 21.94], [1.515, 6.005, 21.456], [6.762, 9.851, 21.939], [-0.164, -0.433, 19.723], [3.262, 3.17, 23.467], [0.014, 2.454, 15.957], [6.761, 4.603, 21.939], [3.262, 9.852, 21.945], [6.755, 2.184, 19.693], [4.922, 5.606, 15.062], [3.212, 4.89, 19.832], [2.178, 1.067, 17.36], [3.285, -0.35, 19.8], [1.515, 8.732, 21.648], [8.513, 7.27, 23.036], [8.161, 7.667, 18.412], [3.262, 5.978, 23.411], [-0.238, 0.728, 23.411], [5.01, 3.484, 21.645], [8.47, 4.756, 17.807], [6.763, 8.419, 23.465], [6.719, -0.409, 19.747], [-0.127, 1.999, 19.055], [-0.259, 4.734, 19.763], [9.675, 0.359, 14.536], [10.316, 10.055, 12.663], [5.414, 7.694, 18.515], [5.665, 1.964, 15.084], [4.18, 1.324, 16.21], [3.244, 3.22, 15.982], [1.483, 8.768, 14.125], [0.4, 6.856, 17.491], [3.174, 6.643, 18.096], [9.334, 7.657, 15.086], [3.145, 4.521, 14.362], [3.31, 3.654, 18.001], [6.148, 4.021, 12.522], [0.963, 0.537, 15.802], [7.607, 8.488, 14.495], [8.497, -0.403, 17.773], [6.507, 10.11, 14.248], [1.734, 5.844, 15.067], [9.278, 2.424, 14.309], [1.388, 4.305, 17.895], [6.724, 5.081, 14.083]]}, "run_times": ["melt and quench of 2 cells with the learned potential PET-MAD, 64 runs (164 atoms): 3,296 to 5,388 s each on 4 vCPUs (AMD EPYC).", "r²SCAN relaxation, 126 runs (164 atoms): 92 to 1,962 s each on 16 vCPUs (AMD EPYC, Intel Xeon).", "HSE06 single point, 4 runs (164 atoms): 405 to 858 s each on 16 vCPUs (AMD EPYC, Intel Xeon)."]}